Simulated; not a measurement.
{"formula": "Ba2U2O7", "space_group": "Imma", "property": "electronic permittivity and Born charges", "method": {"name": "HSE06 perturbation theory, with the ions held, on the structure from r²SCAN+U (U = 1 eV on uranium), in its magnetic order", "program": "dft", "known_error": "In our tests of HSE06 on 15 magnetic insulators, beside four in which it gave no value or didn't finish, the electronic permittivity was typically 6% from the measured one, and no crystal's mean error was much over 10%, except in two compounds of Eu, whose values were 20 and 51% too high."}, "notes": ["The indices and the reflectance, at normal incidence, hold well below the gap and above the vibrations, and the polarisability is by Clausius and Mossotti's relation. A single permittivity is a mean over directions, and the single index and the reflectance follow from the mean electronic permittivity. The principal indices are listed lowest first, and the birefringence is their spread.", "Tensors have x along a and y in the plane of a and b, and a Born tensor is that of the atom at its site's listed position, with a row for each direction of the field. An element's sites are numbered in the structure's order.", "The structure's stability wasn't tested in HSE06.", "The values leave out spin–orbit coupling.", "The remaining notes are on the crystal's structure and ground state.", "The ground state's moments on uranium are the spins alone, without the orbital moments that spin–orbit coupling brings. The real moments on uranium, and their order, may be quite different, or they may vanish.", "In our tests on UO₂, CeO₂ and CeF₃, the gap in r²SCAN+U was about 1 to 3 eV too narrow (against the measured gaps in Chen and Kaltsoyannis, J. Phys. Chem. C 126, 11426, 2022; Lukens et al., Chemical Science, 2023; and Itoh et al., Journal of Luminescence, 2009).", "With spin–orbit coupling a gap in r²SCAN+U is usually too narrow, so it needn't be nearer the real one than the gap without.", "r²SCAN+U can choose the wrong magnetic order, or give one to a crystal that really has none."], "caution": "The crystal's structure or ground state is in some doubt; see the notes after the results.", "values": {"electronic_permittivity": 3.95, "refractive_index": 1.99, "principal_refractive_indices": [1.985, 1.987, 1.993], "birefringence": 0.008, "reflectance_below_the_gap": 0.109, "electronic_polarisability_Å3_per_formula_unit": 22.6, "electronic_permittivity_tensor": [[3.94, 0, 0], [0, 3.97, 0], [0, 0, 3.95]], "born_charges_e": [{"site": "Ba1", "mean": 2.82, "tensor": [[2.81, 0, 0], [0, 2.4, -0.12], [0, 0.11, 3.26]]}, {"site": "Ba2", "mean": 2.8, "tensor": [[2.71, 0, -0.43], [0, 2.89, 0], [-0.84, 0, 2.79]]}, {"site": "U1", "mean": 5.84, "tensor": [[5.77, 0, 0], [0, 6.26, -0.5], [0, 0.1, 5.49]]}, {"site": "U2", "mean": 6.15, "tensor": [[6.28, 0, 0.52], [0, 6.15, 0], [0.31, 0, 6.02]]}, {"site": "O1", "mean": -2.57, "tensor": [[-5.01, 0, 0], [0, -1.32, 0], [0, 0, -1.38]]}, {"site": "O2", "mean": -2.41, "tensor": [[-1.53, 0, 0], [0, -2.23, 0.9], [0, 0.88, -3.47]]}, {"site": "O3", "mean": -2.56, "tensor": [[-2.38, -1.1, -0.67], [-1.11, -2.98, -1.43], [-0.65, -1.46, -2.31]]}]}, "structure": {"cell": {"a": 8.188, "b": 11.339, "c": 8.224}, "sites": [["Ba", "4a", 0, 0, 0], ["Ba", "4c", 0.25, 0.25, 0.25], ["U", "4b", 0, 0, 0.5], ["U", "4d", 0.25, 0.25, 0.75], ["O", "4e", 0, 0.25, 0.8391], ["O", "8h", 0, 0.0933, 0.2844], ["O", "16j", 0.2046, 0.119, 0.567]], "relaxed_in": "r²SCAN+U (U = 1 eV on uranium)", "starting_structure": "a calculated one from the Materials Project"}, "ground_state": {"method": "r²SCAN+U", "program": "dft", "energy_above_hull_meV_per_atom": 0, "magnetic_order": "ferrimagnetic", "kind_of_order_is_decided_in_this_method": false}, "notes_on_the_results": {"notes": ["The remaining notes are on the crystal's structure and ground state.", "The magnetic order is undecided, since the lowest states are too close to rank with confidence. Its opposed U moments are equal, as in an antiferromagnet, and it counts as ferrimagnetic only because no symmetry relates their sites."]}, "run_times": {"this_property": ["HSE06 single point (22 atoms, 16 k-points, spin-polarised): 3.0 min on 16 vCPUs (AMD EPYC).", "HSE06 DFPT permittivity and Born charges with their ground state (22 atoms, 16 k-points, spin-polarised): 20 min on 32 vCPUs (AMD EPYC).", "Together these used 11 vCPU-hours."]}}